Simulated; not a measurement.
{"formula": "NbMoCo6", "space_group": "P-6m2", "property": "magnetic ordering temperature, exchange couplings and magnons", "method": {"name": "r²SCAN linear response, with a classical Monte Carlo", "program": "The DFT code and UppASD 6.0.2"}, "notes": ["The spins are turned slightly, with all the electrons free to relax, and the energy is mapped on E = −Σ J e·e over pairs of unit vectors, so a positive J favours parallel spins.", "The model leaves out anisotropy, which can hold a collinear order against a small gain.", "The Curie–Weiss temperature is much rougher than an ordering temperature, and can have the wrong sign where couplings compete.", "A coupling's neighbours are the number of such pairs that an atom of its first site has, on average.", "An element's sites are numbered as they come in the structure.", "The remaining notes are on the crystal's structure and ground state.", "r²SCAN puts the magnetic metals Cr, Fe and Co too low in energy beside many of their compounds, so one that has been made can seem unstable, most of all where that element is among its competing phases.", "r²SCAN can give a metal moments that are too large, or that the real one lacks, and can choose the wrong order."], "caution": "Some of these results are doubtful; see the notes after them.", "structure": {"cell": {"a": 5.095, "c": 4.101}, "sites": [["Nb", "1a", 0, 0, 0], ["Mo", "1d", "1/3", "2/3", 0.5], ["Co", "3j", 0.5044, 0.4956, 0], ["Co", "3k", 0.8254, 0.1746, 0.5]], "relaxed_in": "r²SCAN", "starting_structure": "a guess, made by putting other elements into a known structure and scaling its cell"}, "values": {"curie_temperature_K": null, "mean_field_temperature_K": null, "curie_weiss_temperature_K": 94, "model_keeps_the_order": false, "magnon_bandwidth_meV": null, "mean_spins_with_what_they_induce_μB": {"Co1": 0.43, "Co2": 0.55}, "chief_couplings": [{"pair": "Co2–Co2", "distance_Å": 2.43, "neighbours": 2, "J_meV": -5.7}, {"pair": "Co2–Co2", "distance_Å": 2.67, "neighbours": 2, "J_meV": 6.6}, {"pair": "Co2–Co2", "distance_Å": 4.1, "neighbours": 2, "J_meV": 10.0}, {"pair": "Co1–Co1", "distance_Å": 2.48, "neighbours": 2, "J_meV": -1.4}, {"pair": "Co1–Co1", "distance_Å": 2.62, "neighbours": 2, "J_meV": 2.4}, {"pair": "Co1–Co1", "distance_Å": 4.1, "neighbours": 2, "J_meV": 4.0}, {"pair": "Co1–Co2", "distance_Å": 2.49, "neighbours": 4, "J_meV": 7.6}, {"pair": "Co1–Co2", "distance_Å": 3.5, "neighbours": 2, "J_meV": 4.6}, {"pair": "Co1–Co2", "distance_Å": 3.63, "neighbours": 4, "J_meV": -1.0}]}, "ground_state": {"method": "r²SCAN", "program": "dft", "energy_above_hull_meV_per_atom": 87, "magnetic_order": "ferromagnetic", "kind_of_order_is_decided_in_this_method": false}, "notes_on_the_results": {"notes": ["In this calculation it is a metal. The moments on Nb (0.39 μB) and Mo (0.45 μB) count as induced, and not as spins. Induced moments are by Hirshfeld's partitioning.", "All of one atom's couplings add up to: Co1 +20.4, Co2 +27.9 meV. The model fades them out between 12 and 24 Å, and each sum is of the faded ones, though the chief couplings are given whole. Couplings that aren't listed change these sums markedly.", "Cooled in UppASD, the model ends in a spiral or canted state, 10.0 meV per spin below this order. That gain is 45.3% of the cooled state's energy. In that state the Co1–Co2 pairs at 2.49 Å that are parallel in this order have a mean cosine of +0.54, and the Co1–Co2 pairs at 3.50 Å that are parallel in this order have a mean cosine of −0.84.", "In a classical Monte Carlo (UppASD) the cooled state orders at 110 K, against 194 K in mean field. Since that state isn't the collinear order that was calculated, neither of its temperatures is given as a value. Couplings from small turns may not hold so far from the calculated order, so they suggest only that turning some spins would lower it. Moments this small change their size as they turn, which the model leaves out, so the temperatures may be wrong by a factor of two or more.", "The response is on a k-mesh of 1,200 points, with a smearing of 0.1 eV.", "A metal's distant couplings converge slowly. In our test on 142 metals of up to 16 atoms, by the force theorem, a k-mesh 1.5 times as fine, with the couplings faded out by 36 Å, changed the mean-field temperature by a median 1%. It changed those stiffnesses and magnon speeds that we would give as values by a median 3%, and one in ten by over 14%, and it reversed the order's stability against small turns in 9 of the metals.", "The remaining notes are on the crystal's structure and ground state.", "The magnetic order is undecided, since the lowest states are too close to rank with confidence."]}, "run_times": {"this_property": ["r²SCAN single point (8 atoms, 189 k-points, spin-polarised, light settings): 10 s on 4 vCPUs (Intel Xeon).", "r²SCAN single point with exchange couplings (8 atoms, 1,200 k-points, spin-polarised): 52 min on 16 vCPUs (Intel Xeon).", "UppASD, classical Heisenberg Monte Carlo temperature scan with the model's ground state (6 spins and 11,322 couplings per cell, supercells of some thousands of spins): 17 min on 4 vCPUs (AMD EPYC).", "Together these used 15 vCPU-hours."]}}